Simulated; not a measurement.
{"material": "amorphous SiO₂/largely crystalline HfO₂ with an oxide layer of 75% B and 25% In", "family": "dipole layers between amorphous silica and largely crystalline hafnia", "design": {"dopant": "B", "codopant": "In", "share": 25}, "added_cations_1e14_per_cm2": {"B": 5.44, "In": 1.81}, "method": "Learned potentials made this structure. NEP89 quenched the two films, and PET-MAD relaxed them, and then, with every mass set to 25 u, melted the middle of the stack at 5000 K, held it at 3200 K for 4.5 ps, cooled it to 1400 K in 9 ps and then to 100 K, and relaxed it. r²SCAN at 500 eV (PAW, Γ point, dipole correction) then relaxed it for up to 12 steps, towards 0.12 eV/Å. Atoms tagged 0 stayed where the potentials put them, and those tagged 2 moved as one body. The undoped stacks' and crystalline oxides' values were calculated beforehand in the DFT code, with the same PAW files. A threshold shift is the vacuum step of a blank, which is the same stack with a layer of HfO₂, less this stack's.", "check_against_measurements": "This method missed its check: for six elements, differences between mean shifts were 0.32 V off, where 0.25 was allowed and predicting no change gives 0.44. That supports a large change's direction, and not its size. The other quantities are unchecked. No measured shift was compared for B. No measured shift was compared for In.", "limits": "There is no silicon channel, gate metal or fixed charge, and the layer was put at the interface by hand. The potentials have no explicit long-range electrostatics. PET-MAD's energies favour large dipoles more than r²SCAN's do, so it probably exaggerates differences between layers. The slab's free faces can set its gap. The melt's height is fixed by an assumed volume for each oxide, which the added thickness mostly repeats.", "note": "This is one small glass. Its step scatters from glass to glass by 0.6 to 1.2 V, depending on the layer, so only the mean of many is a prediction. A state's shares are as the DFT code divides it among the atoms, and another division would give other shares.", "zero_of_the_shifts": "The blank only adds HfO₂ to HfO₂, which should shift nothing, yet its vacuum step lies 0.26 ± 0.05 V from that of the stack with no layer, for an unknown cause. So the zero of these shifts is unsure by about that much, and those from the blank were mostly more negative than the measured ones. This layer's mean shift is negative from the blank and positive from the stack with no layer, so the calculation doesn't show which way it moves a threshold.", "threshold_shift_of_all_cells_V": {"mean": -0.153, "standard_error": 0.076, "cells": 126, "mean_from_the_stack_with_no_layer": 0.111}, "r2SCAN": {"vacuum_step_hafnia_less_silica_eV": -2.054, "slab_gap_eV": 3.428, "highest_filled_state_shares": {"O": 0.93, "Si": 0.01, "Hf": 0.04, "In": 0.0, "B": 0.02}, "lowest_empty_state_shares": {"O": 0.47, "Si": 0.01, "Hf": 0.37, "In": 0.13, "B": 0.01}, "threshold_shift_V": 1.169, "largest_force_left_eV_per_angstrom": 0.753, "dopants": {"B": {"effective_coordination_number": 3.11, "oxygen_bond_angstrom": 1.393, "share_of_its_oxygens_on_Si": 0.12, "share_of_its_oxygens_on_Hf": 0.62}, "In": {"effective_coordination_number": 4.79, "oxygen_bond_angstrom": 2.161, "share_of_its_oxygens_on_Si": 0.56, "share_of_its_oxygens_on_Hf": 0.22}}, "Si_O_Si_bridges": 45, "oxygens_on_one_Si": 6, "O_O_bonds": 0}, "structure_from_the_learned_potentials": {"cell_angstrom": [10.5, 10.5, 29.0], "elements": "O Si O O O O Si O O O Si O O Si O O Si Si Si O O Si O O O Si Si O Si O O O Si O O Si Si O O Si O Si O Si O O O O Si Si O O Si O O Si O O Si O O O O O O O Si O O O Si O O O Hf O O O O O Hf O O Hf O O Hf O O O Hf O O O Hf O O O Hf O Hf O O O O O O O O O O O Hf O O Hf Hf Hf O O Hf O O Hf Hf Hf Hf Hf Hf Hf O O O Hf Hf Hf O O O O O O Hf O In O O O B O B O O B O O B O O O O B B In", "tags": "01001000101100110111010010110011010010011000100000010010000101110110111111221222111211221221211221211122211212222211212222212122211111112111121211111111111111111111", "positions_angstrom": [[7.891, 5.193, 6.519], [9.159, 3.04, 9.887], [6.822, 0.282, 8.249], [1.609, 0.13, 8.199], [1.988, 1.361, 10.394], [0.536, 1.276, 6.078], [8.693, 3.921, 7.183], [8.406, 7.182, 8.22], [5.357, 9.082, 12.168], [0.491, 7.145, 8.113], [8.184, 4.25, 12.38], [7.916, 1.998, 9.976], [2.058, 3.404, 5.569], [9.74, 7.282, 9.159], [10.181, 6.061, 10.197], [7.008, 8.853, 10.08], [4.563, 2.6, 8.458], [10.25, 6.315, 13.296], [1.088, 5.463, 10.834], [6.814, 4.445, 11.509], [5.439, 8.671, 7.952], [9.672, 8.957, 11.721], [3.94, 5.146, 5.43], [1.858, 6.798, 5.84], [2.262, 6.266, 10.104], [4.308, 0.776, 6.129], [5.733, 5.652, 11.535], [10.254, 7.871, 12.765], [6.03, 9.64, 9.102], [7.02, 7.79, 6.046], [8.103, 9.133, 12.332], [2.83, 9.674, 11.902], [7.302, 1.797, 8.515], [9.729, 8.592, 10.148], [4.41, 7.724, 5.684], [0.564, 7.515, 6.516], [6.754, 8.501, 11.639], [9.622, 7.086, 5.888], [4.414, 2.258, 5.38], [2.675, 2.758, 10.954], [10.267, 10.373, 12.211], [1.221, 1.483, 9.002], [6.127, 2.892, 8.555], [3.434, 6.524, 6.166], [7.831, 3.274, 13.589], [3.928, 3.719, 7.503], [5.436, 10.142, 5.772], [4.317, 1.161, 7.72], [8.194, 6.815, 6.64], [3.628, 3.622, 5.914], [8.135, 2.38, 7.231], [0.964, 5.652, 12.44], [0.884, 2.815, 6.498], [3.536, 6.479, 7.776], [10.222, 1.901, 9.429], [1.424, 10.497, 6.577], [8.848, 4.271, 8.744], [2.868, 0.084, 5.841], [5.616, 8.594, 6.335], [9.324, 3.631, 11.368], [0.703, 9.109, 6.259], [4.802, 5.581, 12.866], [1.558, 3.912, 10.632], [4.882, 10.371, 10.023], [10.112, 3.799, 6.41], [3.953, 2.857, 9.954], [3.676, 6.619, 9.437], [1.507, 2.741, 8.014], [4.864, 5.712, 10.144], [6.73, 6.919, 11.718], [4.13, 9.347, 11.083], [3.951, 8.086, 10.063], [6.39, 6.303, 19.845], [5.487, 10.378, 15.289], [10.132, 0.58, 22.09], [8.384, 9.963, 21.804], [1.202, 8.506, 18.629], [6.632, 9.641, 23.615], [8.383, 7.24, 21.611], [8.379, 1.99, 21.604], [8.372, 3.338, 19.501], [8.607, 4.104, 15.699], [6.731, 2.593, 15.541], [4.881, 8.494, 23.192], [10.104, 6.233, 20.032], [4.75, 0.867, 17.781], [1.38, 8.496, 23.196], [1.38, 4.717, 21.806], [0.753, 2.449, 15.939], [4.881, 9.964, 21.801], [8.38, 3.241, 23.19], [4.775, 3.71, 17.196], [8.382, 4.715, 21.804], [3.346, 3.265, 19.418], [8.332, 6.784, 19.292], [3.132, 1.948, 23.56], [3.136, 7.2, 23.568], [5.948, 8.451, 17.768], [6.631, 5.829, 22.095], [3.054, 0.761, 19.971], [9.726, 5.467, 16.553], [8.581, 8.577, 15.326], [4.879, 4.716, 21.805], [6.628, 7.201, 23.563], [6.63, 1.949, 23.558], [3.226, 9.087, 16.598], [3.167, 5.899, 19.911], [4.877, 7.241, 21.608], [3.813, 8.774, 19.43], [4.879, 1.99, 21.604], [10.127, 1.947, 23.563], [1.38, 9.965, 21.803], [3.13, 0.58, 22.089], [1.378, 7.243, 21.614], [1.806, 1.303, 17.712], [8.606, 0.013, 19.058], [8.382, 8.493, 23.194], [4.718, 4.878, 19.037], [3.13, 9.642, 23.616], [1.377, 1.992, 21.606], [4.88, 3.241, 23.19], [10.133, 9.64, 23.619], [10.128, 7.198, 23.572], [1.399, 6.675, 19.227], [10.13, 5.831, 22.098], [1.482, 2.265, 19.542], [1.379, 3.243, 23.192], [6.633, 0.578, 22.088], [3.13, 5.831, 22.097], [5.018, 8.631, 16.032], [8.899, 7.289, 17.295], [6.156, 3.447, 19.601], [6.409, 0.262, 19.966], [5.064, 1.675, 15.998], [5.696, 8.563, 19.693], [4.904, 1.795, 19.481], [6.63, 4.389, 23.618], [9.143, 9.699, 17.353], [7.846, 8.679, 19.518], [0.791, 0.449, 14.621], [10.373, 3.358, 19.589], [10.13, 4.388, 23.62], [2.619, 9.817, 18.293], [3.129, 4.389, 23.62], [9.199, 10.138, 14.198], [3.08, 1.908, 15.732], [8.123, 1.81, 18.409], [4.68, 4.883, 15.112], [8.87, 8.57, 16.646], [8.829, 5.629, 12.927], [0.073, 1.527, 15.183], [4.641, 5.985, 17.315], [2.818, 2.396, 12.505], [7.785, 3.255, 14.988], [10.468, 6.231, 14.882], [5.065, 7.191, 14.647], [4.7, 4.887, 16.479], [8.408, 4.949, 18.336], [10.284, 0.616, 19.945], [9.237, 1.505, 15.003], [0.864, 5.576, 17.684], [4.853, 5.931, 14.209], [1.944, 1.894, 16.421], [1.755, 0.633, 12.77]]}, "structure_after_r2SCAN": {"cell_angstrom": [10.5, 10.5, 29.0], "elements": "O Si O O O O Si O O O Si O O Si O O Si Si Si O O Si O O O Si Si O Si O O O Si O O Si Si O O Si O Si O Si O O O O Si Si O O Si O O Si O O Si O O O O O O O Si O O O Si O O O Hf O O O O O Hf O O Hf O O Hf O O O Hf O O O Hf O O O Hf O Hf O O O O O O O O O O O Hf O O Hf Hf Hf O O Hf O O Hf Hf Hf Hf Hf Hf Hf O O O Hf Hf Hf O O O O O O Hf O In O O O B O B O O B O O B O O O O B B In", "tags": "01001000101100110111010010110011010010011000100000010010000101110110111111221222111211221221211221211122211212222211212222212122211111112111121211111111111111111111", "positions_angstrom": [[7.891, 5.193, 6.519], [9.183, 3.03, 9.856], [6.822, 0.282, 8.249], [1.609, 0.13, 8.199], [1.975, 1.316, 10.396], [0.536, 1.276, 6.078], [8.693, 3.921, 7.183], [8.406, 7.182, 8.22], [5.423, 8.935, 12.176], [0.491, 7.145, 8.113], [8.426, 4.246, 12.385], [7.919, 2.019, 9.978], [2.058, 3.404, 5.569], [9.74, 7.282, 9.159], [10.229, 6.062, 10.175], [7.082, 8.955, 10.073], [4.563, 2.6, 8.458], [10.453, 6.382, 13.176], [1.138, 5.412, 10.751], [7.001, 4.363, 11.576], [5.439, 8.671, 7.952], [9.688, 8.984, 11.696], [3.94, 5.146, 5.43], [1.858, 6.798, 5.84], [2.338, 6.18, 10.04], [4.308, 0.776, 6.129], [5.91, 5.556, 11.4], [10.453, 7.899, 12.591], [6.03, 9.64, 9.102], [7.02, 7.79, 6.046], [8.138, 9.006, 12.369], [2.878, 9.558, 11.9], [7.302, 1.797, 8.515], [9.723, 8.61, 10.119], [4.41, 7.724, 5.684], [0.564, 7.515, 6.516], [6.826, 8.424, 11.574], [9.622, 7.086, 5.888], [4.414, 2.258, 5.38], [2.681, 2.715, 10.954], [10.162, 10.454, 12.18], [1.221, 1.483, 9.002], [6.127, 2.892, 8.555], [3.434, 6.524, 6.166], [8.308, 3.187, 13.565], [3.928, 3.719, 7.503], [5.436, 10.142, 5.772], [4.317, 1.161, 7.72], [8.194, 6.815, 6.64], [3.628, 3.622, 5.914], [8.135, 2.38, 7.231], [1.104, 5.6, 12.353], [0.884, 2.815, 6.498], [3.536, 6.479, 7.776], [10.206, 1.861, 9.382], [1.424, 10.497, 6.577], [8.848, 4.271, 8.744], [2.868, 0.084, 5.841], [5.616, 8.594, 6.335], [9.496, 3.657, 11.29], [0.703, 9.109, 6.259], [5.023, 5.591, 12.76], [1.586, 3.854, 10.563], [4.867, 10.296, 10.052], [10.112, 3.799, 6.41], [3.964, 2.797, 9.962], [3.765, 6.518, 9.414], [1.507, 2.741, 8.014], [4.97, 5.564, 10.052], [6.897, 6.843, 11.419], [4.185, 9.221, 11.1], [4.082, 7.944, 10.107], [7.226, 6.293, 19.526], [6.761, 10.513, 14.828], [10.99, 0.598, 21.708], [9.242, 9.981, 21.421], [2.189, 8.551, 18.02], [7.49, 9.659, 23.233], [9.241, 7.258, 21.229], [9.237, 2.008, 21.222], [9.218, 3.305, 19.2], [9.542, 3.986, 15.525], [7.56, 2.54, 15.658], [5.739, 8.512, 22.81], [11.0, 6.342, 19.652], [5.546, 0.779, 17.389], [2.238, 8.514, 22.814], [2.238, 4.735, 21.424], [1.401, 2.318, 15.594], [5.739, 9.982, 21.419], [9.238, 3.259, 22.808], [5.48, 3.52, 16.971], [9.24, 4.733, 21.422], [4.157, 3.257, 19.166], [9.175, 6.806, 18.997], [3.99, 1.966, 23.177], [3.994, 7.218, 23.186], [6.794, 8.378, 17.448], [7.489, 5.847, 21.713], [3.932, 0.742, 19.568], [10.502, 5.425, 16.362], [8.614, 8.559, 15.215], [5.737, 4.734, 21.422], [7.486, 7.219, 23.181], [7.488, 1.967, 23.176], [4.442, 9.172, 16.066], [4.013, 5.936, 19.571], [5.735, 7.259, 21.226], [4.654, 8.766, 19.024], [5.737, 2.008, 21.222], [10.985, 1.965, 23.18], [2.238, 9.983, 21.421], [3.988, 0.598, 21.707], [2.236, 7.261, 21.231], [2.599, 1.263, 17.327], [9.409, 0.012, 18.71], [9.24, 8.511, 22.812], [5.546, 4.842, 18.809], [3.988, 9.66, 23.234], [2.235, 2.01, 21.224], [5.738, 3.259, 22.808], [10.991, 9.658, 23.237], [10.986, 7.216, 23.19], [2.293, 6.775, 18.814], [10.988, 5.849, 21.716], [2.323, 2.236, 19.161], [2.237, 3.261, 22.81], [7.491, 0.596, 21.706], [3.988, 5.849, 21.714], [6.25, 8.656, 15.561], [9.62, 7.291, 17.023], [7.023, 3.432, 19.299], [7.249, 0.31, 19.584], [5.84, 1.686, 15.655], [6.512, 8.513, 19.368], [5.743, 1.802, 19.065], [7.488, 4.407, 23.235], [9.789, 9.692, 16.952], [8.633, 8.697, 19.207], [0.902, 0.258, 14.537], [11.226, 3.344, 19.248], [10.988, 4.406, 23.238], [3.652, 9.847, 17.726], [3.987, 4.407, 23.237], [8.989, 10.322, 14.182], [3.785, 1.804, 15.321], [8.985, 1.812, 18.07], [5.291, 4.737, 14.912], [9.348, 8.528, 16.391], [9.009, 5.666, 12.922], [0.496, 1.464, 15.03], [5.501, 5.826, 17.085], [2.811, 2.32, 12.492], [8.734, 2.967, 14.952], [10.852, 6.435, 14.718], [5.955, 7.022, 14.461], [5.439, 4.718, 16.273], [9.247, 4.961, 18.097], [11.099, 0.594, 19.582], [9.632, 1.682, 14.862], [1.757, 5.616, 17.338], [5.422, 5.83, 14.058], [2.649, 1.808, 16.007], [1.73, 0.535, 12.624]]}, "run_times": ["melt and quench of 2 cells with the learned potential PET-MAD, 64 runs (164 atoms): 2,029 to 5,369 s each on 4 vCPUs (AMD EPYC, Intel Xeon).", "r²SCAN relaxation, 127 runs (164 atoms): 110 to 740 s each on 16 vCPUs (AMD EPYC, Intel Xeon).", "HSE06 single point, 4 runs (164 atoms): 589 to 679 s each on 16 vCPUs (AMD EPYC)."]}